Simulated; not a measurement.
{"formula": "Ag0.733Cu1.267ZnSnS4", "space_group": "I-42m", "property": "random alloy", "of": {"alloy": "(Ag1-xCux)2ZnSnS4", "x": 0.633}, "method": {"name": "r²SCAN on a special quasirandom cell of 120 atoms, at 0 K and without the entropy of mixing; the gap is HSE06's without spin–orbit coupling, self-consistent on one k-point, plus what a dense mesh adds in the end members, and with degenerate band edges averaged", "program": "The DFT code, and icet 4.0 for the arrangement", "known_error": "In our tests on 80 compounds of Cu or Ag, HSE06 missed the measured gap by 0.35 eV on average, and was usually too narrow; in 15 alloys, mostly of tetrahedral semiconductors, its bowing was 0.2 eV off on average."}, "notes": ["The distances are means over each shared site's 4 nearest atoms."], "structure": {"cell": {"a": 5.466, "c": 11.19}, "sites": [[{"Ag": 0.367, "Cu": 0.633}, "4d", 0, 0.5, 0.25], ["Zn", "2a", 0, 0, 0], ["Sn", "2b", 0, 0, 0.5], ["S", "8i", 0.2432, 0.2432, 0.1265]], "relaxed_in": "r²SCAN", "starting_structure": "one between the relaxed Ag2ZnSnS4 and Cu2ZnSnS4, both begun in the structure of Ag2ZnSnS4, which is a calculated one from the Materials Project"}, "values": {"band_gap_eV": 1.12, "band_gap_with_spin_orbit_eV": null, "gap_type": "direct", "valence_top_at": "Γ", "conduction_bottom_at": "Γ", "bowing_at_this_x_eV": 0.45, "end_members_gaps_in_this_structure_eV": {"Ag2ZnSnS4": 1.34, "Cu2ZnSnS4": 1.16}, "mixing_energy_meV_per_atom": 7.9, "interaction_parameter_eV_per_shared_site": 0.136, "formation_energy_eV_per_atom": -0.53, "density_g_per_cm3": 4.69, "volume_Å3_per_atom": 20.89, "volume_above_vegards_law_percent": -0.2, "mean_nearest_neighbour_distances_Å": {"Ag–S": 2.51, "Cu–S": 2.3}}, "ground_state": {"method": "r²SCAN", "program": "dft", "energy_above_hull_meV_per_atom": 18}, "notes_on_the_results": {"notes": ["The gap with spin–orbit coupling has no value, since an end member's gap in r²SCAN is too narrow for the coupling's change to be told. Taken as it stands, the coupling's change of −0.02 eV would give 1.10 eV.", "Among measured and predicted phases the hull is of Cu3SnS4 (I-42m), Ag2ZnSnS4 (I-4), ZnS (F-43m) and SnS (Pnma), and lies 10 meV per atom below the end members in this structure, from which the mixing energy is taken.", "The structure is the supercell's average, in Ag2ZnSnS4's symmetry, and the atoms lie up to 0.26 Å from its sites. A learned potential took the relaxation's first steps, and DFT finished it.", "The formation energy is relative to fcc Ag, fcc Cu, hcp Zn, grey Sn and orthorhombic S₈."]}, "run_times": {"this_property": ["r²SCAN single point, 4 runs (8 atoms): from 6 s (75 k-points, spin-polarised) to 11 s (200 k-points) on 4 vCPUs, summing to 32 s.", "r²SCAN relaxation (8 atoms, 147 k-points, 5 steps): 6 s on 16 vCPUs (AMD EPYC).", "r²SCAN single point with band energies, 2 runs (8 atoms, 147 k-points): 8 s (bands at 3 k-points) and 16 s (bands at 70 k-points) on 4 vCPUs.", "r²SCAN+SOC single point with band energies (8 atoms, 75 k-points, bands at 7 k-points): 20 s on 4 vCPUs (Intel Xeon 6975P-C).", "The learned potential PET-MAD, first guess at the structure, which DFT may not use (8 atoms): 11 s on 4 vCPUs (AMD EPYC).", "r²SCAN single point, 9 runs (8 atoms): from 7 s (75 k-points, light settings) to 37 s (120 k-points) on 4 vCPUs (Intel Xeon), summing to 2.7 min.", "r²SCAN relaxation, 3 runs (8 atoms): from 10 s (75 k-points, 2 steps) to 17 s (147 k-points, 4 steps) on 4 vCPUs (Intel Xeon), summing to 43 s.", "r²SCAN relaxation (120 atoms, 2×2×2 k-mesh, 4 steps): 2.8 min on 16 vCPUs (Intel Xeon).", "r²SCAN single point with band energies, 5 runs (8 atoms): from 10 s (147 k-points, bands at 3 k-points) to 27 s (147 k-points, bands at 90 k-points) on 4 vCPUs (Intel Xeon), summing to 69 s.", "r²SCAN single point with band energies (120 atoms, 1 k-point, bands at 1 k-point): 33 s on 16 vCPUs (Intel Xeon).", "The learned potential PET-MAD, relaxations of the shaken end members, with the choice of their supercell (120 atoms): 61 s on 4 vCPUs (AMD EPYC).", "HSE06 single point with band energies, 4 runs (8 atoms, bands at 2 k-points): from 18 s to 37 s (both of those: 15 k-points) on 16 vCPUs (Intel Xeon), summing to 1.8 min.", "icet and the learned potential PET-MAD, search for a special quasirandom structure, and its relaxation to start DFT from (120 atoms): 83 s on 4 vCPUs (AMD EPYC).", "r²SCAN+SOC single point with band energies, 2 runs (8 atoms, 15 k-points, bands at 2 k-points): 34 s each on 4 vCPUs (Intel Xeon).", "HSE06 single point with unfolded bands (120 atoms, 1 k-point, bands at 1 k-point): 30 min on 32 vCPUs (Intel Xeon).", "Together these used 18 vCPU-hours.", "Of these, the runs added for a random alloy's supercell (methods run: r²SCAN, a learned potential, HSE06, r²SCAN+SOC) used 18 vCPU-hours.", "A calculation may also rest on runs that weren't added for it.", "Its runs, timed or not, include those on its pure end members."]}}